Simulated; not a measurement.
{"formula": "Ag2InAlSe4", "space_group": "I-4", "property": "infrared spectrum", "method": {"name": "r²SCAN+rVV10, from the harmonic vibrations at Γ and the Born charges, with the response to a field in r²SCAN", "program": "dft", "known_error": "In our tests of r²SCAN on 200 measured infrared and Raman lines of 41 crystals, half of the frequencies were within 1.6% and nine in ten within 7%, soft ones worst, but no intensity was compared with a measurement."}, "notes": ["By symmetry, the optical modes are 3A, seen in Raman spectra alone; and 6B + 6E, seen in both Raman and infrared spectra.", "The lines are at their harmonic, transverse frequencies. Stability away from Γ wasn't calculated. Only some are described one by one, mostly the strongest. Intensities are areas, averaged over directions and for a mole of the formula as it's written. A relative one has the largest as 100. Brackets give the direction of the field that is absorbed. Only the main shares of the kinetic energy are given. A line with no motion named may still stretch bonds.", "The remaining notes are on the crystal's structure and ground state.", "r²SCAN+rVV10 puts Cu's and Ag's filled d levels too high, so such a compound's gap is typically 0.6 to 1.1 eV too narrow, and can close."], "values": {"infrared_active_lines": 12, "strongest_line_cm-1": 353, "its_intensity_km_per_mol": 652, "total_intensity_km_per_mol": 1585, "highest_polar_longitudinal_frequency_cm-1": 369, "lines": [{"frequency_cm-1": 20, "symmetry": "E (⊥ c)", "relative_intensity": 0, "raman_active": true, "kinetic_energy": "Ag 64%, Se 30%"}, {"frequency_cm-1": 128, "symmetry": "E (⊥ c)", "relative_intensity": 17, "raman_active": true, "kinetic_energy": "Se 41%, Ag 41%"}, {"frequency_cm-1": 143, "symmetry": "B (∥ c)", "relative_intensity": 18, "raman_active": true, "kinetic_energy": "Se 53%, Ag 27%, In 18%"}, {"frequency_cm-1": 158, "symmetry": "E (⊥ c)", "relative_intensity": 5, "raman_active": true, "kinetic_energy": "Se 70%, Ag 28%"}, {"frequency_cm-1": 211, "symmetry": "E (⊥ c)", "relative_intensity": 37, "raman_active": true, "kinetic_energy": "Se 63%, In 36%"}, {"frequency_cm-1": 215, "symmetry": "B (∥ c)", "relative_intensity": 13, "raman_active": true, "kinetic_energy": "Se 67%, In 32%"}, {"frequency_cm-1": 340, "symmetry": "B (∥ c)", "relative_intensity": 51, "raman_active": true, "kinetic_energy": "Al 82%, Se 18%", "motion": "stretches Al–Se"}, {"frequency_cm-1": 353, "symmetry": "E (⊥ c)", "relative_intensity": 100, "raman_active": true, "kinetic_energy": "Al 82%, Se 18%", "motion": "stretches Al–Se"}], "all_absorbing_lines_cm-1": [20, 49, 54, 74, 128, 143, 157, 158, 211, 215, 340, 353], "their_relative_intensities": [0, 0, 0, 1, 17, 18, 1, 5, 37, 13, 51, 100]}, "structure": {"cell": {"a": 6.049, "c": 11.323}, "sites": [["Ag", "2a", 0, 0, 0], ["Ag", "2c", 0, 0.5, 0.25], ["In", "2b", 0, 0, 0.5], ["Al", "2d", 0, 0.5, 0.75], ["Se", "8g", 0.2292, 0.2652, 0.632]], "relaxed_in": "r²SCAN+rVV10", "starting_structure": "a calculated one from the Materials Project"}, "ground_state": {"method": "r²SCAN+rVV10", "program": "dft", "energy_above_hull_meV_per_atom": 1, "magnetic_order": "none"}, "notes_on_the_results": {"notes": ["The Born charges, as means over directions and each element's atoms, are 1.17 for Ag, 2.87 for In, 2.51 for Al and −1.93 for Se."]}, "run_times": {"this_property": ["r²SCAN+rVV10 finite-difference Γ-point phonons with their ground state (8 atoms, 5×5×5 k-mesh): 3.2 min on 16 vCPUs (AMD EPYC).", "r²SCAN DFPT permittivity and Born charges with their ground state (8 atoms, 5×5×5 k-mesh, 6×6×6 k-mesh for the field's response in a reduced basis): 99 s on 16 vCPUs (AMD EPYC).", "Together these used 78 vCPU-minutes."]}}